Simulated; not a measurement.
{"formula": "SrRhZn", "space_group": "Pnma", "property": "optical response and colour of a metal", "method": {"name": "r²SCAN", "program": "dft", "known_error": "In our tests on 21 metals, its reflectance near 633 nm missed the measured one by 4 percentage points in the median, but by 19 to 28 in copper, TiN and AuAl₂, and in an earlier test by 38 in VN."}, "notes": ["The spectrum is that of independent particles, without local fields or spin–orbit coupling. The free electrons' damping isn't calculated, but taken as 0.1 eV. The transitions between bands are smeared by 0.1 eV, and their lifetimes, which would smooth peaks and dips, are left out.", "A reflectance is a flat surface's at normal incidence, and the colour is that of its mirror reflection in daylight. They and ε are means over polarisations. The film is free-standing and has that mean ε, and the sunlight is AM1.5G. The sphere is far smaller than the wavelength, and a value for a range is a mean over photon energy.", "The lowest plasmon is taken as the first energy at which ε₁ rises through zero with an ε₂ under 2, or under 5 if that zero is sharp. The strongest peak of energy loss can lie far higher."], "caution": "The crystal's structure or ground state is in some doubt; see the notes after the results.", "structure": {"cell": {"a": 7.476, "b": 4.513, "c": 7.49}, "sites": [["Sr", "4c", 0.0098, 0.25, 0.1917], ["Rh", "4c", 0.3228, 0.25, 0.9138], ["Zn", "4c", 0.1743, 0.25, 0.5897]], "relaxed_in": "r²SCAN", "starting_structure": "a calculated one from the Alexandria database"}, "values": {"unscreened_plasma_energy_of_free_electrons_eV": 3.57, "least_unscreened_plasma_energy_over_polarisations_eV": 3.01, "polarisation_of_plasmon_and_onset": "along b", "lowest_plasmon_eV": 6.21, "interband_onset_eV": null, "reflectance_percent": {"450 nm": 54, "550 nm": 53, "633 nm": 51, "650 nm": 51}, "permittivity_at_633_nm": {"ε1": -0.24, "ε2": 17}, "interband_ε2": {"0.5 eV": 41, "0.75 eV": 33, "1 eV": 26, "1.25 eV": 24, "1.5 eV": 22, "2 eV": 17, "3 eV": 10, "5 eV": 4.1}, "plasmonic_quality_−ε1/ε2_at_633_nm": 0.01, "colour_CIELAB": {"L*": 78, "a*": 0, "b*": 0, "C*": 0}, "sunlight_absorbed_by_an_opaque_piece_percent": 44, "daylight_through_a_10_nm_film_percent": 27, "width_of_hyperbolic_range_eV": 0.0, "absorption_of_a_small_sphere_in_water_um2_per_um3": {"400 to 700 nm": 19, "700 to 1350 nm": 6.4}, "mean_interband_ε2_from_800_to_2500_nm": 28}, "ground_state": {"method": "r²SCAN", "program": "dft", "energy_above_hull_meV_per_atom": 61, "magnetic_order": "none"}, "notes_on_the_results": {"notes": ["The free electrons' plasma energy is 3.57 eV (3.0 along a, 3.9 along b and 3.8 along c). The plasmon is given for light polarised along b, where the crystal conducts best. With the transitions between bands, the lowest plasmon lies at 6.21 eV, where that polarisation's ε₁ rises through zero and ε₂, with the free electrons' part, is 1.7. By axis, the lowest plasmons are: 6.41 eV (a zero at 0.49 eV is too damped) along a, 6.21 eV along b and none under 8 eV (a zero at 0.92 eV is too damped) along c.", "For light polarised along b, the ε₂ of the transitions between bands is already over 1 at 0.3 eV, the lowest energy that is looked at, so no onset is given. A clear window, in which it stays under 1 just above the plasmon, is looked for only where the plasmon lies under 5 eV.", "At 633 nm, by axis, ε is 1.3 + 18i along a, −2.0 + 17i along b and −0.03 + 16i along c. Depending on the polarisation, it reflects 50% along a, 54% along b and 50% along c, a contrast of 4 points.", "The absorption of a small sphere of it in water has no strong, clear peak between 0.5 and 5 eV, but rises to 115 μm² per μm³ by 5 eV. The sphere's plasmon needs ε₁ near −3.5 and a small ε₂.", "From 0.92 eV to 2.09 eV, ε₁ is negative for one polarisation and positive for another, and that is the widest of several such stretches. But to count as hyperbolic it has to be larger in size than ε₂ in both, and no such range is 0.05 eV wide. Within that stretch it comes nearest at 1.35 eV, where ε is 2.7 + 22i along a, −3.9 + 24i along b and −1.2 + 28i along c.", "The remaining notes are on the crystal's structure and ground state.", "Another structure of this formula, one built by analogy with a form of BaRhZn, in space group P4/nmm, lies 50 meV per atom below the crystal."]}, "run_times": {"this_property": ["r²SCAN single point with independent-particle optics (12 atoms, 224 k-points, 112-point k-mesh for the optics, 192 bands, k·p interpolation between the k-points): 95 s on 4 vCPUs (AMD EPYC)."]}}